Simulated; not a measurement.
{"formula": "K3NiCl6", "space_group": "P4/mnc", "property": "relaxed structure and formation energy", "method": {"name": "r²SCAN+U+rVV10 (U = 2.4 eV on Ni)", "program": "dft", "known_error": "On oxides and halides with a U in our tests, it missed measured formation enthalpies by 0.03 eV per atom and volumes by 2% on average. Its competing phases and elements may have used any of our builds. Put on one zero, their energies agreed within 0.13 meV per atom in nine of ten, but about one magnetic run in fifty ended in another state."}, "notes": ["A learned potential took the relaxation's first steps, and DFT finished it. No distortion of lower symmetry was looked for, except any that an order of spins or orbitals brings, so the crystal may be unstable against one.", "The hull is built from a list of measured and predicted phases of these elements, in the same method. Most of those were relaxed by a learned potential and then loosely by DFT, which in a few left the potential's cell as it was.", "The energies of the metals with a U, and of O₂, F₂ and Cl₂, each have a shift that is fitted to measured formation enthalpies.", "A label such as K1 counts that element's sites, in the structure's order.", "The formation energy is relative to bcc K, Ni's fitted energy and Cl₂'s fitted energy.", "Our list of phases has no other structure of this formula, so none was compared.", "In our tests on five chlorides and bromides, the gap in r²SCAN with a U was up to 1.5 eV too narrow.", "r²SCAN+U+rVV10 can choose the wrong magnetic order, or give one to a crystal that really has none."], "caution": "Some of these results are doubtful; see the notes after them.", "structure": {"cell": {"a": 6.965, "c": 11.001}, "sites": [["K", "2a", 0, 0, 0], ["K", "4d", 0, 0.5, 0.25], ["Ni", "2b", 0, 0, 0.5], ["Cl", "4e", 0, 0, 0.2704], ["Cl", "8h", 0.2033, 0.3782, 0]], "relaxed_in": "r²SCAN+U+rVV10 (U = 2.4 eV on Ni)", "before_relaxation": {"source": "a calculated one from the Alexandria database", "space_group": "P4/mnc", "cell": {"a": 7.106, "c": 11.225}, "sites": [["K", "2a", 0, 0, 0], ["K", "4d", 0, 0.5, 0.25], ["Ni", "2b", 0, 0, 0.5], ["Cl", "4e", 0, 0, 0.2713], ["Cl", "8h", 0.207, 0.3861, 0]]}}, "values": {"formation_energy_eV_per_atom": -1.58, "energy_above_hull_meV_per_atom": 95, "band_gap_eV": 0.37, "gap_is_direct": false, "least_direct_gap_eV": 0.54, "density_g_per_cm3": 2.42, "volume_Å3_per_atom": 26.69, "magnetic_order": "ferromagnetic", "kind_of_order_is_decided_in_this_method": false, "net_moment_μB_per_formula_unit": 1.0, "dimensions_of_bonding": 3, "is_polar": false, "nearest_neighbours_Å": {"Ni–Cl": 2.23, "K–Cl": 2.98}, "neighbours": {"K1": "6 Cl (2 at 2.98 and 4 at 2.99 Å) [KCl₆ octahedron]", "K2": "8 Cl (4 at 3.21 and 4 at 3.49 Å)", "Ni": "6 Cl (4 at 2.23 and 2 at 2.53 Å) [NiCl₆ octahedron, uneven bonds]", "Cl1": "1 Ni at 2.53 Å and 5 K (1 at 2.98 and 4 at 3.49 Å)", "Cl2": "1 Ni at 2.23 Å and 3 K (1 at 2.99 and 2 at 3.21 Å)"}, "lowest_mixture_of_other_formulas": [{"formula": "KNiCl3", "space_group": "Pnma", "share_of_atoms": 0.5, "formation_energy_eV_per_atom": -1.532, "structure_is_by_analogy": true}, {"formula": "KCl", "space_group": "Fm-3m", "share_of_atoms": 0.3, "formation_energy_eV_per_atom": -2.232, "structure_is_from": "the Materials Project"}, {"formula": "KCl3", "space_group": "Pnma", "share_of_atoms": 0.2, "formation_energy_eV_per_atom": -1.197, "structure_is_from": "our own calculations"}], "energy_above_that_mixture_meV_per_atom": 95}, "notes_on_the_results": {"notes": ["Another state ties with parallel spins, which are shown by convention.", "The lowest orders that were compared lie within 1 meV per magnetic atom of each other, so in this method the crystal would order only below about 10 K, if at all, unless other pairs of spins couple more strongly.", "The KNiCl₃ in the mixture lies 2 meV per atom below a measured form, which is in space group P6_3cm (COD 2106118).", "The magnetic order is undecided, since the lowest states are too close to rank with confidence.", "Occupations of the d shells' natural orbitals, out of 1 for each spin, with U = 2.4 eV on Ni: Ni, majority 1.00 × 4, 0.74 and minority 1.00 × 3, 0.37, 0.23.", "The electrons with a U may settle in several states, and this is the lowest that a search found in this cell.", "The band gap is indirect, from A to Γ. Both edges of the gap belong to the majority spin. The least direct gap within one spin lies at a point near k = (0, 0, 0.33). Here k is in the reciprocal axes of the conventional cell."]}, "run_times": {"relaxation_and_ground_state": ["The learned potential PET-OMat, first guess at the structure, which DFT may not use (20 atoms): 11 s on 4 vCPUs (AMD EPYC).", "r²SCAN+U+rVV10 single point, 8 runs (20 atoms): from 14 s (36 k-points, light settings) to 43 s (16 k-points, spin-polarised) on 4 vCPUs (Intel Xeon), summing to 4.0 min.", "r²SCAN+U+rVV10 single point, 9 runs (spin-polarised): from 8 s (20 atoms, 36 k-points, light settings) to 84 s (40 atoms, 36 k-points) on 16 vCPUs (Intel Xeon), summing to 3.9 min.", "r²SCAN+U+rVV10 search for the lowest filling of the orbitals, 3 runs (20 atoms, spin-polarised, light settings): from 42 s (8 k-points) to 4.8 min (4 k-points) on 4 vCPUs (Intel Xeon), summing to 6.8 min.", "r²SCAN+U+rVV10 relaxation (20 atoms, 36 k-points, spin-polarised, 6 steps): 21 s on 16 vCPUs (Intel Xeon).", "r²SCAN+U+rVV10 single point with band energies, 3 runs (20 atoms, 72 k-points, spin-polarised): from 18 s (bands at 7 k-points) to 23 s (bands at 19 k-points) on 16 vCPUs (Intel Xeon), summing to 62 s.", "Together these used 2.2 vCPU-hours."]}}